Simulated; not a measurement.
{"formula": "LaAgNb2O7", "space_group": "I-4m2", "property": "Pockels effect", "method": {"name": "r²SCAN perturbation theory for χ⁽²⁾, the Raman tensors, the Born charges and the vibrations at Γ, in a clamped cell at 0 K and at low optical frequency", "program": "The DFT code, with our own scripts for combining those by Veithen, Gonze and Ghosez's formula", "known_error": "The error of these figures isn't known, since our tests against measurement counted no such run."}, "notes": ["The remaining notes are on the crystal's structure and ground state.", "r²SCAN puts Cu's and Ag's filled d levels too high, so such a compound's gap is typically 0.8 to 1.5 eV too narrow, and can close."], "caution": "Some of these results are doubtful; see the notes after them.", "values": {"largest_r_pm_per_V": null, "largest_n3r_pm_per_V": null, "largest_n3r_over_the_permittivity_along_the_field_pm_per_V": null}, "structure": {"cell": {"a": 3.888, "c": 21.438}, "sites": [["Ag", "2a", 0, 0, 0], ["La", "2c", 0, 0.5, 0.25], ["Nb", "4f", 0, 0.5, 0.6441], ["O", "2d", 0, 0.5, 0.75], ["O", "4e", 0, 0, 0.1633], ["O", "4e", 0, 0, 0.3354], ["O", "4f", 0, 0.5, 0.5609]], "relaxed_in": "r²SCAN", "starting_structure": "a calculated one from the Materials Project"}, "ground_state": {"method": "r²SCAN", "program": "dft", "energy_above_hull_meV_per_atom": 54, "magnetic_order": "none"}, "notes_on_the_results": {"notes": ["This run failed a check, so its figures are only in these notes, as calculated, and aren't given as values. The polar vibrations' springs are so weak, above all that of the one at 68 cm⁻¹, that an error of 0.06 eV/Å² in the force constants could change the result by more than a quarter. That vibration's kinetic energy is 44% La, 32% O and 17% Nb.", "The electrons' response keeps r²SCAN's own gap, which is about 1.5 eV on its k-mesh, though a mesh can miss the band edges. The cell is clamped, as above its acoustic resonances, so the part that a piezoelectric strain adds is left out.", "r in pm/V, with its electrons' and its ions' parts in brackets, and x, y and z along a, b and c: r₅₁ = −0.83 (+0.46, −1.29), r₁₃ = −0.81 (+0.47, −1.28), and symmetry gives the rest.", "The largest coefficient for any polarisation of the light and direction of the field is 0.95 pm/V, for light polarised at θ = 54° from z and φ = 0° from x, and a field at θ = 56° from z and φ = 0° from x. The clamped permittivity along that field is 71.1.", "Of that coefficient, taken as positive, the electrons give −0.53 pm/V and the ions +1.49. The ions' largest parts come from the vibrations at 68 cm⁻¹ (+3.36 pm/V, with its kinetic energy 44% on La, 32% on O and 17% on Nb), 43 cm⁻¹ (−1.87 pm/V, with 67% on Ag and 25% on La) and 241 cm⁻¹ (+1.34 pm/V, with 93% on O). An assumed error of 0.06 eV/Å² in the force constants could change the largest r by about 0.62 pm/V.", "The electrons' refractive index n at low frequency is 2.172 for light polarised across c and 2.184 along it. A field E changes the refractive index n by −n³rE/2.", "The product n³r reaches 9.80 pm/V, for about the same light and field as r.", "The ratio of n³r to the clamped permittivity along the field reaches 0.60 pm/V, for light polarised along a and a field along c. There n is 2.172, the clamped permittivity is 13.9, and r is 0.81 pm/V, of which the electrons give −0.47 pm/V and the ions +1.28. The ions' largest parts come from the vibrations at 92 cm⁻¹ (+0.89 pm/V, with its kinetic energy 78% on Ag and 10% on La) and 304 cm⁻¹ (+0.29 pm/V, with 100% on O)."]}, "run_times": {"this_property": ["r²SCAN DFPT Raman tensors and χ⁽²⁾ with their ground state (11 atoms, 72 k-points, 243-point k-mesh for the density and further k-points of its own for the field's response): 2.5 min on 16 vCPUs (Intel Xeon).", "r²SCAN DFPT Γ-point phonons, permittivity and Born charges with their ground state (11 atoms, 100 k-points, further k-points of its own for the field's response): 2.6 min on 4 vCPUs (Intel Xeon Platinum 8488C).", "r²SCAN DFPT Γ-point phonons with their ground state (11 atoms, 400 k-points): 5 s on one H100 GPU.", "Together these used 51 vCPU-minutes and 5 s of an H100."]}}